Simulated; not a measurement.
{"formula": "FeN4", "space_group": "C2/m", "property": "magnetic ground state among collinear orders", "method": {"name": "r²SCAN", "program": "dft", "known_error": "On metals of V to Ni other than oxides and halides in our tests, it told rightly whether a magnet has a net moment or is an antiferromagnet in 82 of 96, made strong magnets' net moments 14% too large on average, and gave moments to 13 of 22 that have no magnetic order. Its competing phases and elements may have used any of our builds. Put on one zero, their energies agreed within 0.13 meV per atom in nine of ten, but about one magnetic run in fifty ended in another state."}, "notes": ["The moments are spins alone, and a site's is that within a sphere whose radius is about 0.4 of its atom's shortest bond.", "A label such as N2 counts that element's sites, in the structure's order.", "Plain r²SCAN's moments in the antiferromagnetic metals that we tested were about right where the measured ones are large, but 1 to 2 μB too high where those are about 2 μB or less. Plain r²SCAN also gives moments, small or large, to many metals that have no magnetic order."], "caution": "Some of these results are doubtful; see the notes after them.", "values": {"magnetic_order": "antiferromagnetic", "kind_of_order_is_decided_in_this_method": true, "net_moment_μB_per_formula_unit": 0.0, "site_moments_μB": {"Fe": [1.44, -1.44], "N2": [0.03, -0.03]}, "list_of_orders": [{"order": "spins opposed in none of the Fe–Fe pairs at 3.04 Å, none at 3.70 Å and all at 4.50 Å", "energy_meV_per_magnetic_atom": -4.0}, {"order": "the ground state's order (spins opposed in half of the Fe–Fe pairs at 3.04 Å, none at 3.70 Å and all at 4.50 Å)", "energy_meV_per_magnetic_atom": -0.4}, {"order": "parallel spins", "energy_meV_per_magnetic_atom": 0}, {"order": "spins opposed in all of the Fe–Fe pairs at 3.04 Å, none at 3.70 Å and all at 4.50 Å", "energy_meV_per_magnetic_atom": 7.1}]}, "structure": {"cell": {"a": 3.698, "b": 8.215, "c": 6.195, "beta": 93.63}, "sites": [["Fe", "4i", 0.0299, 0, 0.2165], ["N", "8j", 0.1474, 0.3266, 0.7616], ["N", "8j", 0.2123, 0.3263, 0.2372]], "relaxed_in": "r²SCAN", "starting_structure": "a calculated one from the Open Quantum Materials Database"}, "ground_state": {"method": "r²SCAN", "program": "dft", "energy_above_hull_meV_per_atom": 500}, "notes_on_the_results": {"notes": ["By their coarse meshes of k-points, the list's energies can be several meV off.", "The crystal's relaxation began in space group P-1 with 5 atoms in the primitive cell, and didn't keep that symmetry.", "Spins are parallel out to 2.68 Å, and opposed in all of the Fe–Fe pairs at 3.53 Å and in none at 3.70 Å.", "This is the lowest state found from 24 collinear starts. The list's distances and energies, per Fe, are from rougher runs with fewer k-points, on one structure from earlier in the search, far from the final one. With the two compared states relaxed and with the full k-points, this state lies 19.4 meV per Fe below parallel spins. The order that is lowest in the list ends 8.3 meV per Fe above this one. The list leaves out further states, from +41 up.", "This order ends lower than in the list, after a relaxation that strains the crystal by up to 4.2% and shifts atoms by up to 0.23 Å.", "The ground state's bands, in r²SCAN, touch or overlap only slightly, and that functional can close a real gap."]}}